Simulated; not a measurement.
{"formula": "Cu2Au7Al2", "space_group": "Immm", "property": "optical response and colour of a metal", "method": {"name": "r²SCAN", "program": "dft", "known_error": "In our tests on 21 metals, its reflectance near 633 nm missed the measured one by 4 percentage points in the median, but by 19 to 28 in copper, TiN and AuAl₂, and in an earlier test by 38 in VN."}, "notes": ["The spectrum is that of independent particles, without local fields or spin–orbit coupling. The free electrons' damping isn't calculated, but taken as 0.1 eV. The transitions between bands are smeared by 0.1 eV, and their lifetimes, which would smooth peaks and dips, are left out.", "A reflectance is a flat surface's at normal incidence, and the colour is that of its mirror reflection in daylight. They and ε are means over polarisations. The film is free-standing and has that mean ε, and the sunlight is AM1.5G. The sphere is far smaller than the wavelength, and a value for a range is a mean over photon energy.", "r²SCAN puts the filled d bands of Au too high, so any transitions from them begin too low, in a true metal by some tenths of an eV.", "The lowest plasmon is taken as the first energy at which ε₁ rises through zero with an ε₂ under 2, or under 5 if that zero is sharp. The strongest peak of energy loss can lie far higher. Over 8 eV ε₁ often grazes zero, so the plasmon can be many eV wide, and another zero could have counted. Its energy hasn't been tested against measurement."], "structure": {"cell": {"a": 4.111, "b": 8.703, "c": 10.028}, "sites": [["Cu", "4g", 0, 0.2181, 0], ["Au", "2b", 0, 0.5, 0.5], ["Au", "4j", 0.5, 0, 0.3568], ["Au", "8l", 0, 0.2255, 0.3457], ["Al", "4i", 0, 0, 0.1785]], "relaxed_in": "r²SCAN", "starting_structure": "a calculated one from the Alexandria database"}, "values": {"unscreened_plasma_energy_of_free_electrons_eV": 6.58, "least_unscreened_plasma_energy_over_polarisations_eV": 6.11, "polarisation_of_plasmon_and_onset": "along a", "lowest_plasmon_eV": 12.43, "interband_onset_eV": null, "reflectance_percent": {"450 nm": 49, "550 nm": 66, "633 nm": 73, "650 nm": 74}, "permittivity_at_633_nm": {"ε1": -13, "ε2": 11}, "interband_ε2": {"0.5 eV": 83, "0.75 eV": 55, "1 eV": 30, "1.25 eV": 28, "1.5 eV": 19, "2 eV": 10, "3 eV": 10, "5 eV": 4.8}, "plasmonic_quality_−ε1/ε2_at_633_nm": 1.2, "colour_CIELAB": {"L*": 85, "a*": 1, "b*": 15, "C*": 15}, "sunlight_absorbed_by_an_opaque_piece_percent": 27, "daylight_through_a_10_nm_film_percent": 36, "width_of_hyperbolic_range_eV": 0.0, "absorption_of_a_small_sphere_in_water_um2_per_um3": {"400 to 700 nm": 23, "700 to 1350 nm": 3.0}, "mean_interband_ε2_from_800_to_2500_nm": 40}, "ground_state": {"method": "r²SCAN", "program": "dft", "energy_above_hull_meV_per_atom": 53, "magnetic_order": "none"}, "notes_on_the_results": {"notes": ["The free electrons' plasma energy is 6.58 eV (7.0 along a, 6.6 along b and 6.1 along c). The plasmon is given for light polarised along a, where the crystal conducts best. That polarisation's ε₁ first rises through zero at 5.58 eV, but with an ε₂ of 4.6 that is too damped to count as a plasmon. With such a loss a zero counts only if its width is under a fifth of its energy, and this one's width is more than that energy. The lowest zero that is sharp, or has little loss, is the plasmon at 12.43 eV.", "Up to 8 eV, the mean ε₂ of the transitions between bands has a local peak of 10 at 3.0 eV. For light polarised along a, the ε₂ of the transitions between bands is already over 1 at 0.3 eV, the lowest energy that is looked at, so no onset is given. A clear window, in which it stays under 1 just above the plasmon, is looked for only where the plasmon lies under 5 eV.", "At 633 nm, by axis, ε is −16 + 9.3i along a, −14 + 9.8i along b and −8.9 + 14i along c. Depending on the polarisation, it reflects 80% along a, 75% along b and 63% along c, a contrast of 16 points by the unrounded values.", "The absorption of a small sphere of it in water has no strong, clear peak between 0.5 and 5 eV, but rises to 90 μm² per μm³ by 5 eV. The sphere's plasmon needs ε₁ near −3.5 and a small ε₂.", "From 5.58 eV to 8 eV, the highest that is looked at, ε₁ is negative for one polarisation and positive for another. But to count as hyperbolic it has to be larger in size than ε₂ in both, and no such range is 0.05 eV wide. Within that stretch it comes nearest at 7.68 eV, where ε is −0.04 + 4.0i along a, −0.24 + 3.7i along b and 0.25 + 3.8i along c."]}, "run_times": {"this_property": ["r²SCAN single point with independent-particle optics (11 atoms, 375 k-points, 144 bands, k·p interpolation between the k-points): 4.5 min on 4 vCPUs (Intel Xeon)."]}}